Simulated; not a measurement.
{"formula": "HoPdBi", "space_group": "F-43m", "property": "electronic permittivity and Born charges", "method": {"name": "HSE06 perturbation theory, with the ions held, on the structure from r²SCAN", "program": "our DFT code", "known_error": "In our tests of HSE06 on 19 crystals without moments, the electronic permittivity was typically 2% from the measured one, and at worst 35% too low, but no tested crystal had 4f in the core."}, "notes": ["HSE06, or a U, can also open a gap in a crystal that is really a metal, and an insulator's response then doesn't apply to it.", "The structure's stability wasn't tested in HSE06.", "The remaining notes are on the crystal's structure and ground state.", "Ho is calculated as trivalent, with its 4f electrons held in the core, so their moment and levels are left out. Its PAW file is pslibrary's, regenerated with an added f projector that was set by agreement with VASP.", "The ground state's values with spin–orbit coupling are our DFT code's without it, plus the changes that VASP finds in r²SCAN, since our DFT code can't add it with our PAW files that hold 4f electrons in the core."], "caution": "Some of these results are doubtful; see the notes after them.", "structure": {"cell": {"a": 6.65}, "sites": [["Ho", "4a", 0, 0, 0], ["Pd", "4c", 0.25, 0.25, 0.25], ["Bi", "4b", 0.5, 0.5, 0.5]], "relaxed_in": "r²SCAN", "starting_structure": "a calculated one from the Materials Project"}, "values": {"electronic_permittivity": null, "refractive_index": null, "principal_refractive_indices": null, "birefringence": null, "reflectance_below_the_gap": null, "electronic_polarisability_Å3_per_formula_unit": null, "electronic_permittivity_tensor": null, "born_charges_e": null}, "ground_state": {"method": "r²SCAN", "program": "our DFT code", "energy_above_hull_meV_per_atom": 0, "magnetic_order_without_4f_moments": "none"}, "notes_on_the_results": {"notes": ["The numbers that follow are only as calculated, and are too unsure to count as results. In HSE06 the least direct gap is under our limit of 0.3 eV, below which the response to a field may not be converged.", "Electronic permittivity ε∞, with the ions held: 22.32. Well below the gap and above the vibrations, the mean gives a refractive index of 4.725.", "Born charges in e, as means over directions: Ho +2.64, Pd −1.50, Bi −1.14.", "The crystal has no gap in r²SCAN, and a separate run found one of 0.14 eV in HSE06. Spin–orbit coupling, which is left out, may narrow or close this gap. In our tests on 266 insulators with bismuth, it took 0.45 eV off the gap in the median, and up to 1.7.", "Where the gap without exact exchange is narrow or closed, as it is here, HSE06's electronic permittivity can be far off.", "The remaining notes are on the crystal's structure and ground state.", "The ground state's bands, in r²SCAN, touch or overlap only slightly, and that functional can close a real gap."]}, "run_times": {"this_property": ["Our DFT code, HSE06 single point (3 atoms, 5×5×5 k-mesh): 13 s on 16 vCPUs (AMD EPYC).", "Our DFT code, HSE06 DFPT permittivity and Born charges with their ground state (3 atoms, 5×5×5 k-mesh, 8×8×8 non-uniform k-mesh for the field's response in a reduced basis, 3×3×3 k-mesh for the exact exchange in that response): 1.8 min on 16 vCPUs (AMD EPYC).", "Together these used 32 vCPU-minutes."]}}